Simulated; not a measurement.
{"material": "P4/nmm BiOCl(001) on P-6m2 WN(10-10)", "what": "A dielectric film's permittivity, and the inverse capacitance of its ideal interface, calculated in r²SCAN+rVV10", "check_against_measurements": "The interface capacitance from this method failed its check against measurements, so it is only an ideal, abrupt interface's and shouldn't be taken for a real device's. On six measured capacitors it did worse than guessing, being about 60 m²/F too low for two of amorphous Al₂O₃, for which sapphire stood in, and from 7 too low to 9 too high for the others. The permittivities were far better than guessing, but also missed the bars that were set beforehand: the static one through a few crystals with soft modes, and the electronic one narrowly.", "cell": {"method": "Both lattices are from r²SCAN+rVV10 in VASP, and the electrode is strained to fit the film. This is the pair's smallest fit, whose faces needn't be those that would grow. The learned potential PET-MAD, with D3's dispersion, relaxed 32 placings and chose the endings and how the two lie. r²SCAN+rVV10 in our DFT code then relaxed the stack to 0.01 eV/Å, within any symmetry that it nearly had, and with the electrode's last 3 Å held where that potential left it. The DFT runs have no spin. It wasn't searched for unstable modes, and nothing tests whether the two would react.", "film": {"bulk_lattice_lengths_A": [3.893, 3.893, 7.352], "atoms": 30, "thickness_between_outer_atoms_A": 34.6, "plane_at_the_interface_before_relaxing": "1 Cl"}, "electrode": {"bulk_lattice_lengths_A": [2.845, 2.845, 2.888], "atoms": 16, "thickness_between_outer_atoms_A": 8.3, "plane_at_the_interface_before_relaxing": "2 N", "strain_in_the_plane": "−3.2% and −4.7%"}, "shortest_distance_across": "3.44 Å, from the electrode's N to the film's Cl"}, "with_frozen_ions": {"method": "r²SCAN+rVV10, with electrons and then holes drawn in by a charged sheet over the film. The ions are frozen.", "program": "our DFT code", "no_value": "The gate changed the filling of the film's own levels by more than our limit, which is 2% of the added carriers, with both electrons and holes. That says nothing of a real stack's leakage, since this functional's gaps are too narrow and the levels may belong to the film's cut faces."}, "bulk_crystal": {"method": "The dielectric response of the film's bulk crystal in r²SCAN+rVV10, along the film's normal, at 0 K and in a fixed cell", "program": "our DFT code", "known_error": "Against measurements, the electronic value was 5% too high on average (41 crystals). The static one was a median of 5% off (43), but up to 60% too high where a mode is soft, and over three times too high in rutile.", "pressure_at_this_lattice_GPa": -0.1, "static_permittivity": 11.8, "electronic_permittivity": 4.77}, "structure": {"about": "As relaxed above. The first 30 atoms are the film's.", "cell_in_the_plane_A": [[3.893, 0.0], [0.0, 3.893]], "symbols": "Cl Bi O O Bi Cl Cl Bi O O Bi Cl Cl Bi O O Bi Cl Cl Bi O O Bi Cl Cl Bi O O Bi Cl W N W N W N W N W N W N W N W N", "positions_A": "1.95 0.00 51.80; 3.90 1.95 50.43; 3.90 0.00 49.18; 1.95 1.95 49.18; 1.95 0.00 47.93; 0.00 1.95 46.60; 1.95 0.00 44.40; 0.00 1.95 43.07; 0.00 0.00 41.82; 1.95 1.95 41.82; 1.95 0.00 40.57; 0.00 1.95 39.24; 1.95 0.00 37.04; 0.00 1.95 35.71; 0.00 0.00 34.46; 1.95 1.95 34.46; 1.95 0.00 33.21; 0.00 1.95 31.88; 1.95 0.00 29.68; 0.00 1.95 28.35; 0.00 0.00 27.10; 1.95 1.95 27.10; 1.95 0.00 25.85; 0.00 1.95 24.52; 1.95 0.00 22.33; 3.90 1.95 21.00; 3.90 0.00 19.75; 1.95 1.95 19.75; 1.95 0.00 18.49; 0.00 1.95 17.16; 0.98 2.92 6.00; 0.98 0.97 6.78; 1.95 3.89 8.45; 1.95 1.95 9.38; 0.98 2.92 11.07; 0.98 0.97 11.89; 1.95 3.89 13.56; 1.95 1.95 14.33; 2.92 0.97 6.00; 2.92 2.92 6.78; 0.00 1.95 8.45; 0.00 3.89 9.38; 2.92 0.97 11.07; 2.92 2.92 11.89; 0.00 1.95 13.56; 0.00 3.89 14.33"}, "run_times": ["structure search with the learned potential PET-MAD and D3 (46 atoms): 76 s on 16 vCPUs (AMD EPYC).", "r²SCAN+rVV10 relaxation of the stack in our DFT code (46 atoms): 79 s on 16 vCPUs (AMD EPYC).", "r²SCAN+rVV10 gating of the stack with frozen ions in our DFT code, 2 runs (46 atoms): 129 to 146 s each on 16 vCPUs (AMD EPYC).", "r²SCAN+rVV10 dielectric response of the bulk crystal in our DFT code (6 atoms): 39 s on 16 vCPUs (AMD EPYC)."]}